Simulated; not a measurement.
{"material": "amorphous SiO₂/largely crystalline HfO₂ with an oxide layer of Tc, at 10.9×10¹⁴ cations/cm²", "family": "thinner and thicker dipole layers between amorphous silica and largely crystalline hafnia", "design": {"dopant": "Tc", "codopant": null, "share": 50, "cations": 12}, "added_cations_1e14_per_cm2": {"Tc": 10.88}, "method": "Learned potentials made this structure. NEP89 quenched the two films, and PET-MAD relaxed them, and then, with every mass set to 25 u, melted the middle of the stack at 5000 K, held it at 3200 K for 4.5 ps, cooled it to 1400 K in 9 ps and then to 100 K, and relaxed it. r²SCAN at 500 eV (PAW, Γ point, dipole correction) then relaxed it for up to 12 steps, towards 0.12 eV/Å. Atoms tagged 0 stayed where the potentials put them, and those tagged 2 moved as one body. The undoped stacks' and crystalline oxides' values were calculated beforehand in the DFT code, with the same PAW files. A threshold shift is the vacuum step of a blank, which is the same stack with a layer of HfO₂, less this stack's. In trials with Tc alone, at eight cations a cell, no chain of bonds joined the silica to the hafnia in 8 of 11 cells. The shift of such a cell is that of two separate faces with the oxide between them, and not of a bonded gate stack. The blank's layer has as many cations as this one. What HSE06 adds to the blank is taken from a blank with eight. No cell was tested for whether bonds still join the silica to the hafnia.", "check_against_measurements": "At this dose the method failed its check. With La, Al and Y, mean shifts from the blank were 0.37 V off, where predicting no shift gives 0.29, though the three came out in the measured order. From the stack with no layer, which wasn't the check's zero, they were 0.20 V off. The measured values were interpolated or scaled from other doses, and the other elements and quantities are unchecked at this one. No measured shift was compared for Tc.", "limits": "There is no silicon channel, gate metal or fixed charge, and the layer was put at the interface by hand. The potentials have no explicit long-range electrostatics. PET-MAD's energies favour large dipoles more than r²SCAN's do, so it probably exaggerates differences between layers. The slab's free faces can set its gap. The melt's height is fixed by an assumed volume for each oxide, which the added thickness mostly repeats.", "note": "This is one small glass. Its step scatters from glass to glass by 0.6 to 1.2 V, depending on the layer, so only the mean of many is a prediction. A state's shares are as the DFT code divides it among the atoms, and another division would give other shares.", "zero_of_the_shifts": "The blank only adds HfO₂ to HfO₂, which should shift nothing, yet its vacuum step lies 0.41 ± 0.05 V from that of the stack with no layer, for an unknown cause. So the zero of these shifts is unsure by about that much, and those from the blank were mostly more negative than the measured ones.", "left_out_of_the_mean_because": "the gap was under 0.2 eV", "r2SCAN": {"vacuum_step_hafnia_less_silica_eV": -2.289, "slab_gap_eV": 0.011, "highest_filled_state_shares": {"O": 0.36, "Si": 0.0, "Hf": 0.04, "Tc": 0.6}, "lowest_empty_state_shares": {"O": 0.4, "Si": 0.0, "Hf": 0.03, "Tc": 0.57}, "threshold_shift_V": 0.497, "largest_force_left_eV_per_angstrom": 0.329, "dopants": {"Tc": {"effective_coordination_number": 4.09, "oxygen_bond_angstrom": 1.738, "share_of_its_oxygens_on_Si": 0.0, "share_of_its_oxygens_on_Hf": 0.34}}, "Si_O_Si_bridges": 47, "oxygens_on_one_Si": 2, "O_O_bonds": 1}, "structure_from_the_learned_potentials": {"cell_angstrom": [10.5, 10.5, 35.0], "elements": "O O O O O O Si Si Si O O O Si O Si Si Si Si O O O O O Si O O O Si O O Si O O O Si O O O Si O O Si O O O O O Si Si O Si O O O O O Si O O Si O Si O Si Si Si O O Si O O O O Hf Hf O Hf Hf O O Hf O O O Hf O O O O O O O Hf O Hf O O O O O Hf Hf O O O Hf Hf Hf O Hf O Hf O O O Hf O Hf O O O O O Hf O O O O O Hf O O Hf O Hf O O O Hf O O Hf Hf O O Tc O O O O O O O O Tc O O O O Tc Tc O O O O O O O O O Tc O O O Tc O Tc O Tc O Tc O O O Tc O Tc O O O O Tc O O O O O O", "tags": "110011000000110100011000011101011011011011000001000010111000010101010111122221121222212121222121212221222112111121121212212111122212111111112212111111111111111111111111111111111111111111111111111111", "positions_angstrom": [[0.541, 5.641, 12.027], [2.883, 5.504, 10.548], [2.245, 6.961, 5.824], [9.739, 0.756, 5.038], [1.077, 1.197, 11.042], [7.426, 10.097, 9.739], [4.377, 3.445, 6.606], [8.325, 4.834, 6.386], [2.793, 5.748, 6.753], [3.972, 4.904, 5.974], [1.731, 2.239, 8.676], [9.006, 8.667, 5.365], [5.142, 0.015, 11.976], [4.238, 9.275, 12.491], [6.05, 4.673, 8.614], [7.952, 0.213, 11.172], [5.438, 9.182, 6.442], [8.047, 7.608, 6.163], [8.058, 1.578, 6.809], [3.18, 2.763, 10.84], [3.599, 7.926, 10.341], [2.16, 9.079, 7.575], [0.265, 2.458, 6.614], [9.608, 6.411, 8.397], [4.755, 3.789, 8.166], [7.142, 3.923, 9.537], [2.716, 7.048, 12.647], [0.524, 10.186, 11.095], [3.973, 8.956, 5.767], [8.646, 4.222, 11.637], [6.451, 1.424, 6.686], [7.969, 1.824, 11.006], [3.932, 4.111, 12.989], [10.213, 9.863, 7.245], [10.038, 4.825, 11.023], [0.525, 3.661, 10.45], [1.187, 9.284, 5.167], [5.382, 5.929, 9.456], [4.364, 2.871, 11.966], [9.506, 5.06, 7.499], [9.559, 5.935, 9.927], [2.177, 5.649, 12.028], [5.422, 9.258, 8.085], [1.712, 4.614, 7.224], [3.032, 2.526, 6.492], [6.487, 8.022, 6.036], [5.645, 2.652, 5.974], [3.824, 6.473, 9.608], [9.346, 2.083, 5.948], [3.34, 6.514, 8.065], [2.411, 8.58, 6.039], [6.914, 4.845, 7.233], [6.756, 10.334, 12.246], [8.411, 7.38, 7.771], [0.487, 9.535, 9.639], [9.446, 10.186, 11.578], [1.66, 2.497, 10.278], [0.404, 7.352, 8.168], [8.251, 6.157, 5.449], [1.647, 2.975, 7.247], [6.047, 0.08, 5.882], [3.034, 8.418, 11.821], [5.942, 1.275, 8.219], [7.4, 3.336, 11.022], [10.173, 9.781, 5.624], [5.944, 10.408, 9.104], [8.738, 3.546, 5.464], [4.945, 0.122, 10.355], [0.667, 8.96, 8.189], [9.415, 4.344, 19.944], [1.639, 9.277, 11.864], [4.552, 1.387, 12.612], [5.541, 1.51, 26.026], [1.971, 4.374, 28.43], [8.968, 4.367, 28.436], [0.219, 0.232, 28.138], [0.224, 6.957, 29.531], [7.248, 2.689, 25.858], [7.354, 9.313, 24.336], [7.222, 5.483, 28.151], [8.854, 5.248, 24.508], [7.222, 0.234, 28.145], [5.473, 5.813, 29.962], [0.203, 2.954, 27.947], [3.72, 1.704, 29.531], [1.576, 10.2, 22.393], [1.969, 0.564, 29.948], [0.554, 6.265, 21.178], [5.468, 3.002, 29.916], [8.986, 1.56, 26.147], [1.979, 8.257, 29.894], [3.738, 8.206, 27.943], [0.215, 1.705, 29.53], [9.072, 6.805, 25.81], [3.729, 6.959, 29.531], [2.033, 3.903, 19.872], [8.975, 8.254, 29.908], [1.95, 9.354, 26.317], [1.975, 5.817, 29.954], [1.963, 3.004, 29.897], [5.474, 9.619, 28.427], [1.87, 0.052, 24.569], [8.971, 0.559, 29.956], [3.724, 0.234, 28.136], [5.479, 8.255, 29.906], [7.23, 7.965, 25.808], [2.045, 5.171, 24.606], [5.474, 4.368, 28.439], [5.418, 6.683, 26.106], [3.746, 2.478, 25.877], [1.959, 1.538, 26.073], [3.601, 7.899, 25.779], [5.466, 0.559, 29.954], [2.866, 1.732, 21.455], [0.22, 1.269, 24.335], [7.218, 1.705, 29.538], [7.072, 6.471, 24.438], [8.97, 9.618, 28.429], [5.512, 0.819, 22.372], [8.977, 5.812, 29.96], [3.728, 2.955, 27.95], [3.734, 0.841, 24.411], [3.726, 5.481, 28.146], [1.15, 8.043, 22.602], [3.967, 3.939, 24.517], [7.084, 4.072, 24.354], [5.367, 9.25, 26.048], [8.962, 3.002, 29.914], [7.216, 2.952, 27.953], [1.972, 9.623, 28.423], [0.112, 9.193, 24.274], [0.22, 5.48, 28.145], [0.289, 7.888, 25.826], [0.156, 4.144, 24.44], [0.218, 2.682, 25.845], [2.257, 4.363, 22.638], [8.993, 9.313, 26.307], [7.319, 1.328, 24.299], [5.694, 0.132, 24.419], [9.616, 8.249, 22.024], [0.218, 8.204, 27.945], [7.226, 6.959, 29.538], [9.001, 0.138, 24.654], [7.228, 8.203, 27.948], [0.206, 9.867, 16.958], [6.736, 7.996, 17.221], [5.754, 8.1, 15.859], [9.369, 10.07, 19.808], [8.738, 5.368, 22.434], [8.512, 6.895, 20.003], [7.787, 2.458, 14.267], [3.801, 6.36, 24.402], [5.346, 7.336, 20.68], [6.238, 6.685, 18.141], [5.488, 5.303, 24.768], [5.141, 8.497, 23.149], [2.001, 4.022, 26.271], [2.968, 7.102, 21.94], [0.604, 6.637, 23.988], [1.464, 8.969, 16.295], [9.425, 5.745, 20.846], [0.29, 2.702, 21.594], [10.282, 5.716, 17.78], [8.879, 4.098, 26.264], [8.341, 7.771, 16.74], [7.342, 0.369, 16.201], [6.769, 2.368, 17.71], [1.958, 6.703, 26.135], [5.419, 5.594, 22.736], [1.377, 4.561, 15.882], [8.733, 9.597, 21.289], [9.485, 2.333, 16.413], [9.008, 0.335, 22.466], [2.641, 8.634, 24.087], [6.099, 0.831, 17.58], [2.477, 4.319, 12.97], [0.166, 5.688, 16.142], [5.596, 4.136, 26.339], [2.194, 10.214, 20.63], [7.08, 9.34, 21.123], [5.88, 1.799, 20.966], [1.66, 0.683, 19.368], [1.383, 8.684, 20.446], [5.434, 1.005, 19.427], [1.881, 3.185, 21.38], [3.814, 9.81, 20.485], [8.594, 1.418, 15.318], [0.817, 7.362, 15.642], [9.63, 0.441, 14.423], [2.624, 8.702, 17.491], [7.534, 2.041, 20.893], [4.702, 7.13, 22.196], [5.168, 3.314, 21.078], [2.163, 9.825, 15.035], [6.545, 9.56, 18.2], [4.657, 0.824, 16.757], [9.33, 5.26, 15.222], [5.892, 3.366, 11.649]]}, "structure_after_r2SCAN": {"cell_angstrom": [10.5, 10.5, 35.0], "elements": "O O O O O O Si Si Si O O O Si O Si Si Si Si O O O O O Si O O O Si O O Si O O O Si O O O Si O O Si O O O O O Si Si O Si O O O O O Si O O Si O Si O Si Si Si O O Si O O O O Hf Hf O Hf Hf O O Hf O O O Hf O O O O O O O Hf O Hf O O O O O Hf Hf O O O Hf Hf Hf O Hf O Hf O O O Hf O Hf O O O O O Hf O O O O O Hf O O Hf O Hf O O O Hf O O Hf Hf O O Tc O O O O O O O O Tc O O O O Tc Tc O O O O O O O O O Tc O O O Tc O Tc O Tc O Tc O O O Tc O Tc O O O O Tc O O O O O O", "tags": "110011000000110100011000011101011011011011000001000010111000010101010111122221121222212121222121212221222112111121121212212111122212111111112212111111111111111111111111111111111111111111111111111111", "positions_angstrom": [[0.535, 5.634, 12.033], [2.878, 5.507, 10.548], [2.245, 6.961, 5.824], [9.739, 0.756, 5.038], [1.058, 1.199, 11.04], [7.419, 10.102, 9.738], [4.377, 3.445, 6.606], [8.325, 4.834, 6.386], [2.793, 5.748, 6.753], [3.972, 4.904, 5.974], [1.731, 2.239, 8.676], [9.006, 8.667, 5.365], [5.138, 0.018, 11.97], [4.23, 9.278, 12.486], [6.05, 4.673, 8.614], [7.948, 0.212, 11.168], [5.438, 9.182, 6.442], [8.047, 7.608, 6.163], [8.058, 1.578, 6.809], [3.163, 2.757, 10.843], [3.602, 7.926, 10.334], [2.16, 9.079, 7.575], [0.265, 2.458, 6.614], [9.608, 6.411, 8.397], [4.755, 3.789, 8.166], [7.152, 3.918, 9.523], [2.71, 7.057, 12.643], [0.515, 10.187, 11.089], [3.973, 8.956, 5.767], [8.643, 4.221, 11.635], [6.451, 1.424, 6.686], [7.97, 1.824, 11.013], [3.93, 4.105, 12.98], [10.213, 9.863, 7.245], [10.035, 4.825, 11.019], [0.521, 3.663, 10.446], [1.187, 9.284, 5.167], [5.381, 5.922, 9.465], [4.356, 2.867, 11.951], [9.506, 5.06, 7.499], [9.559, 5.936, 9.927], [2.17, 5.658, 12.024], [5.422, 9.258, 8.085], [1.712, 4.614, 7.224], [3.032, 2.526, 6.492], [6.487, 8.022, 6.036], [5.645, 2.652, 5.974], [3.825, 6.471, 9.606], [9.346, 2.083, 5.948], [3.34, 6.514, 8.065], [2.411, 8.58, 6.039], [6.914, 4.845, 7.233], [6.75, 10.342, 12.247], [8.411, 7.38, 7.771], [0.484, 9.54, 9.635], [9.439, 10.178, 11.574], [1.649, 2.494, 10.274], [0.404, 7.352, 8.168], [8.251, 6.157, 5.449], [1.647, 2.975, 7.247], [6.047, 0.08, 5.882], [3.03, 8.42, 11.806], [5.942, 1.275, 8.219], [7.397, 3.335, 11.01], [10.173, 9.781, 5.624], [5.94, 10.41, 9.1], [8.738, 3.546, 5.464], [4.942, 0.128, 10.353], [0.667, 8.96, 8.189], [9.012, 4.307, 19.859], [1.635, 9.277, 11.853], [4.556, 1.391, 12.615], [5.029, 1.28, 26.104], [1.458, 4.119, 28.497], [8.455, 4.112, 28.504], [-0.294, -0.023, 28.206], [-0.289, 6.702, 29.599], [6.734, 2.458, 25.924], [6.863, 9.097, 24.414], [6.709, 5.228, 28.219], [8.316, 5.02, 24.541], [6.709, -0.021, 28.213], [4.96, 5.558, 30.03], [-0.31, 2.699, 28.015], [3.207, 1.449, 29.598], [1.132, 10.01, 22.47], [1.456, 0.309, 30.016], [0.07, 6.188, 21.217], [4.955, 2.747, 29.983], [8.482, 1.335, 26.225], [1.466, 8.002, 29.962], [3.225, 7.951, 28.01], [-0.298, 1.45, 29.598], [8.585, 6.58, 25.812], [3.216, 6.704, 29.598], [1.634, 3.762, 19.918], [8.462, 7.999, 29.976], [1.441, 9.13, 26.385], [1.462, 5.562, 30.022], [1.45, 2.749, 29.965], [4.962, 9.364, 28.494], [1.374, -0.14, 24.637], [8.458, 0.304, 30.023], [3.211, -0.021, 28.204], [4.966, 8.0, 29.973], [6.736, 7.74, 25.867], [1.533, 4.982, 24.667], [4.961, 4.113, 28.506], [4.905, 6.434, 26.228], [3.24, 2.264, 25.938], [1.454, 1.32, 26.153], [3.101, 7.687, 25.849], [4.953, 0.304, 30.021], [2.294, 1.581, 21.598], [-0.282, 1.083, 24.406], [6.705, 1.45, 29.606], [6.549, 6.248, 24.502], [8.457, 9.363, 28.496], [5.054, 0.684, 22.451], [8.464, 5.557, 30.027], [3.215, 2.7, 28.017], [3.234, 0.659, 24.478], [3.213, 5.226, 28.214], [0.706, 7.884, 22.639], [3.474, 3.748, 24.562], [6.523, 3.859, 24.405], [4.859, 9.016, 26.111], [8.449, 2.747, 29.981], [6.703, 2.697, 28.02], [1.46, 9.368, 28.49], [-0.378, 9.01, 24.339], [-0.292, 5.225, 28.213], [-0.203, 7.682, 25.87], [-0.344, 3.977, 24.526], [-0.286, 2.476, 25.906], [1.742, 4.226, 22.69], [8.493, 9.071, 26.369], [6.81, 1.111, 24.387], [5.184, -0.086, 24.48], [9.176, 8.165, 22.05], [-0.295, 7.95, 28.013], [6.714, 6.704, 29.605], [8.502, -0.071, 24.727], [6.715, 7.948, 28.015], [-0.036, 10.59, 16.892], [6.636, 8.511, 16.975], [5.785, 8.666, 15.538], [8.948, 10.055, 19.883], [8.298, 5.161, 22.466], [7.989, 6.779, 20.121], [7.412, 2.802, 14.011], [3.326, 6.162, 24.447], [4.88, 7.231, 20.687], [6.168, 7.095, 17.736], [4.957, 5.083, 24.862], [4.657, 8.359, 23.206], [1.511, 3.792, 26.322], [2.517, 6.949, 21.982], [0.172, 6.486, 24.026], [1.172, 9.675, 16.165], [8.957, 5.626, 20.876], [-0.247, 2.665, 21.566], [10.035, 6.376, 17.868], [8.351, 3.868, 26.308], [8.293, 8.455, 16.655], [7.098, 0.953, 16.186], [7.019, 2.555, 18.29], [1.464, 6.479, 26.198], [4.962, 5.486, 22.75], [0.998, 5.254, 15.864], [8.287, 9.51, 21.326], [9.195, 2.937, 16.077], [8.467, 0.228, 22.543], [2.165, 8.444, 24.167], [6.048, 1.298, 17.743], [2.487, 4.334, 12.97], [-0.187, 6.384, 16.208], [5.055, 3.892, 26.41], [1.749, 10.141, 20.688], [6.655, 9.192, 21.107], [5.397, 1.888, 21.232], [1.143, 0.633, 19.478], [1.003, 8.582, 20.475], [5.192, 1.252, 19.593], [1.372, 3.068, 21.417], [3.389, 9.865, 20.484], [8.291, 1.898, 15.121], [0.488, 8.038, 15.63], [9.3, 0.842, 14.293], [2.416, 9.435, 17.276], [6.984, 2.389, 21.377], [4.254, 7.0, 22.206], [4.421, 3.239, 21.422], [1.773, 10.488, 14.831], [6.251, 9.941, 18.104], [4.64, 1.817, 17.016], [8.924, 5.959, 15.369], [5.872, 3.363, 11.6]]}, "run_times": ["melt and quench of 2 cells with the learned potential PET-MAD, 64 runs (198 atoms): 2,517 to 8,341 s each on 4 vCPUs (AMD EPYC, Intel Xeon).", "r²SCAN relaxation, 91 runs (198 atoms): 390 to 1,770 s each on 16 vCPUs (AMD EPYC, Intel Xeon).", "HSE06 single point (198 atoms): 1,706 s on 16 vCPUs (AMD EPYC).", "r²SCAN relaxation, 2 runs (198 atoms): 1,779 to 1,845 s each on 16 vCPUs (AMD EPYC, Intel Xeon)."]}